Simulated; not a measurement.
{"formula": "BaLaPdS3", "space_group": "Cmcm", "property": "Bader charges", "method": {"name": "r²SCAN+rVV10, with Bader's analysis of the density", "program": "our DFT code", "known_error": "In our tests on over 100 crystals, our DFT code's and VASP's mean charges of an element differed by 0.01 e in the median, and by about 0.3 e at most, in perchlorates, where our DFT code's match a calculation with all the electrons."}, "notes": ["Sites are numbered by element in the order of the structure's list, and are given only where an element's atoms differ by 0.05 e or more.", "A Bader charge is not an oxidation state: in a salt it's usually smaller, and in an alloy it also counts how the atoms share the space.", "Our own script averages the atoms' charges, and gives any maximum of the density on a bond between two like atoms of a non-metal or metalloid to those atoms.", "Electrons between the atoms, as in an electride, count as an atom's unless the density has a maximum there."], "caution": "The crystal's structure or ground state is in some doubt; see the notes after the results.", "values": {"mean_charges_e": {"Ba": 1.47, "La": 1.85, "Pd": 0.03, "S": -1.12}, "charges_of_unlike_sites_e": {"S1": -1.01, "S2": -1.17}, "mean_basin_volumes_Å3": {"Ba": 26.2, "La": 20.3, "Pd": 19.6, "S": 28.0}}, "structure": {"cell": {"a": 4.109, "b": 13.612, "c": 10.742}, "sites": [["Ba", "4c", 0, 0.2528, 0.25], ["La", "4a", 0, 0, 0], ["Pd", "4c", 0, 0.521, 0.25], ["S", "4c", 0, 0.9272, 0.25], ["S", "8f", 0, 0.3599, 0.5709]], "relaxed_in": "r²SCAN+rVV10", "starting_structure": "a calculated one from the Alexandria database"}, "ground_state": {"method": "r²SCAN+rVV10", "program": "our DFT code", "energy_above_hull_meV_per_atom": 95, "magnetic_order": "none", "kind_of_order_is_decided_in_this_method": false}, "notes_on_the_results": {"notes": ["The remaining notes are on the crystal's structure and ground state.", "The magnetic order is undecided, since the lowest states are too close to rank with confidence."]}, "run_times": {"this_property": ["Our DFT code, r²SCAN+rVV10 single point with Bader charges (12 atoms, 288 k-points): 25 s on 16 vCPUs (Intel Xeon)."]}}